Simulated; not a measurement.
{"formula": "SnGe2Si", "space_group": "I-42d", "property": "pair of antisites", "of": {"defect": "Ge and Si on each other's sites", "charge": 0}, "method": {"name": "r²SCAN supercell, relaxed in a fixed cell", "program": "dft", "known_error": "It wasn't checked against measurement; in our tests larger cells changed it by up to 0.52 eV, and may change it by more where the two atoms aren't neighbours or leave their sites."}, "notes": ["Two nearby atoms of unlike elements, from among Ge, Si and Sn, were exchanged in a supercell of 64 atoms that repeats every 11.7 Å, and all atoms were relaxed in the fixed cell.", "Only the neutral defect was calculated, though in a crystal with a gap a charged one may cost less.", "The values leave out spin–orbit coupling."], "structure": {"cell": {"a": 5.837, "c": 11.575}, "sites": [["Sn", "4a", 0, 0, 0], ["Ge", "8d", 0.2837, 0.25, 0.125], ["Si", "4b", 0, 0, 0.5]], "relaxed_in": "r²SCAN", "starting_structure": "a calculated one from the Alexandria database"}, "values": {"energy_to_exchange_two_nearby_atoms_eV": 0.1}, "ground_state": {"method": "r²SCAN", "program": "dft", "energy_above_hull_meV_per_atom": 38, "magnetic_order": "none"}, "notes_on_the_results": {"notes": ["The cheapest pair is Ge–Si (2.41 Å), whose exchange takes 0.10 eV.", "The mean distance to the atoms that were nearest to each site goes from 2.53 to 2.50 Å with Si on Ge's site (2 Sn, 1 Ge and 1 Si, which end at 2.37 to 2.60 Å) and from 2.41 to 2.45 Å with Ge on Si's site (1 Si and 3 Ge).", "The crystal's gap in r²SCAN is 0.67 eV, and the swap leaves no level deep in it, and no free electrons or holes.", "A learned potential (PET-OMat) gave DFT its first guesses, and found no other low minimum by pushing the atoms around this pair, leaving aside any in which it goes back. Also relaxed: Ge–Sn (2.64 Å), 0.15 eV higher; Si–Sn (4.13 Å), 0.20 eV higher; Si–Sn (4.11 Å), 0.21 eV higher.", "The remaining notes are on the crystal's structure and ground state.", "At its size, the gap in r²SCAN is typically 20 to 40% too narrow, by our tests, and can be under half the real one."]}, "run_times": {"this_property": ["The learned potential PET-OMat, relaxations of a supercell with an antisite pair (64 atoms, 4 defect positions): 18 s on 16 vCPUs (AMD EPYC).", "r²SCAN relaxation in a fixed cell, 5 runs (64 atoms, 9 k-points): from 44 s (4 steps) to 82 s (5 steps) on 16 vCPUs (Intel Xeon), summing to 4.8 min.", "r²SCAN single point, 10 runs (64 atoms): from 46 s to 2.6 min (both of those: 9 k-points, spin-polarised) on 16 vCPUs, summing to 17 min.", "r²SCAN single point, 2 runs (8 atoms): 10 s (72 k-points) and 12 s (256 k-points) on 4 vCPUs.", "Together these used 6.0 vCPU-hours.", "Its runs, timed or not, include those on the perfect crystal."]}}